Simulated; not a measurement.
{"formula": "Ba2Co(OH)6", "space_group": "P2_1/c", "property": "dielectric response", "method": {"name": "r²SCAN+U (U = 2.3 eV on Co) finite displacements for the vibrations and the Born charges, by forces and Berry phases, and HSE06 perturbation theory for the electronic permittivity, at 0 K, in its magnetic order", "program": "dft", "known_error": "In our tests of this method on magnetic insulators in which HSE06 gave a value, most of them with a U, the electronic permittivity was typically 5% from the measured one (12 crystals, whose mean errors reached 10%), and the static one typically 7% (15, many measured at room temperature, whose mean errors reached 21%), but no tested crystal was molecular or hydrogen-bonded."}, "notes": ["Perturbation theory here doesn't take r²SCAN with spin, so the electronic permittivity is HSE06's, on the same structure.", "Harmonic stretches of bonds to H lie several per cent above the real ones.", "Any group that turns in the real crystal, and would add to the static permittivity, is held here in one orientation.", "The indices and the reflectance, at normal incidence, hold well below the gap and above the vibrations, and the polarisability is by Clausius and Mossotti's relation. A single permittivity is a mean over directions, and the single index and the reflectance follow from the mean electronic permittivity. The principal indices are listed lowest first, and the birefringence is their spread.", "Tensors have x along a and y in the plane of a and b, and a Born tensor is that of the atom at its site's listed position, with a row for each direction of the field. An element's sites are numbered in the structure's order.", "The listed frequencies are harmonic, at Γ and transverse, with each degenerate set given once. Stability away from Γ wasn't calculated.", "The remaining notes are on the crystal's structure and ground state.", "In our tests on oxides, the gap in r²SCAN with a U missed measured ones by 0.5 eV on average, and was about as often too wide as too narrow.", "r²SCAN+U can choose the wrong magnetic order, or give one to a crystal that really has none."], "structure": {"cell": {"a": 5.984, "b": 6.295, "c": 10.349, "beta": 124.94}, "sites": [["Ba", "4e", 0.2694, 0.0602, 0.7474], ["Co", "2a", 0, 0, 0], ["O", "4e", 0.1645, 0.0137, 0.2433], ["O", "4e", 0.2184, 0.7263, 0.0352], ["O", "4e", 0.3499, 0.2111, 0.0425], ["H", "4e", 0.2739, 0.1733, 0.4675], ["H", "4e", 0.3217, 0.5753, 0.8114], ["H", "4e", 0.3106, 0.7219, 0.9832]], "relaxed_in": "r²SCAN+U (U = 2.3 eV on Co)", "starting_structure": "a measured one from the Crystallography Open Database"}, "values": {"static_permittivity": 12.7, "electronic_permittivity": 3.0, "ionic_permittivity": 9.66, "refractive_index": 1.73, "principal_refractive_indices": [1.726, 1.735, 1.739], "birefringence": 0.012, "reflectance_below_the_gap": 0.072, "electronic_polarisability_Å3_per_formula_unit": 15.3, "static_permittivity_tensor": [[13.5, 0, 1.8], [0, 10.9, 0], [1.8, 0, 13.6]], "electronic_permittivity_tensor": [[3.02, 0, 0], [0, 2.98, 0], [0, 0, 3.01]], "born_charges_e": [{"site": "Ba", "mean": 2.66, "tensor": [[2.67, -0.09, 0], [-0.11, 2.66, -0.1], [0.02, -0.08, 2.66]]}, {"site": "Co", "mean": 2.09, "tensor": [[2.0, -0.02, -0.02], [-0.08, 2.13, 0.06], [0.08, 0.05, 2.14]]}, {"site": "O1", "mean": -1.61, "tensor": [[-1.6, -0.14, 0.12], [-0.12, -1.54, -0.06], [0.12, -0.02, -1.7]]}, {"site": "O2", "mean": -1.56, "tensor": [[-1.47, 0, -0.19], [0.02, -1.67, 0.03], [-0.21, 0, -1.55]]}, {"site": "O3", "mean": -1.68, "tensor": [[-1.79, -0.12, 0.1], [-0.09, -1.58, -0.13], [0.05, -0.16, -1.66]]}, {"site": "H1", "mean": 0.39, "tensor": [[0.34, -0.01, -0.11], [-0.02, 0.35, 0], [-0.12, 0, 0.47]]}, {"site": "H2", "mean": 0.39, "tensor": [[0.38, 0.07, 0.07], [0.08, 0.42, 0.1], [0.07, 0.09, 0.37]]}, {"site": "H3", "mean": 0.37, "tensor": [[0.47, 0.06, 0.02], [0.06, 0.3, 0.06], [0.04, 0.07, 0.34]]}], "infrared_active_frequencies_cm-1": [81, 82, 86, 116, 118, 130, 133, 138, 157, 163, 169, 211, 212, 224, 230, 243, 264, 274, 276, 286, 287, 304, 326, 340, 342, 386, 387, 616, 626, 672, 690, 700, 704, 727, 749, 794, 806, 873, 892, 3661, 3662, 3697, 3697, 3711, 3711], "permittivity_that_each_adds": [0.58, 0.06, 0.34, 0.08, 1.5, 0.99, 0.29, 1.26, 0.7, 1.06, 0.39, 0.05, 0.08, 0.0, 0.18, 0.43, 0.09, 0.34, 0.33, 0.25, 0.02, 0.0, 0.02, 0.01, 0.09, 0.03, 0.1, 0.02, 0.02, 0.12, 0.0, 0.07, 0.03, 0.04, 0.0, 0.04, 0.0, 0.04, 0.0, 0.0, 0.0, 0.0, 0.0, 0.0, 0.0], "other_optical_frequencies_cm-1": [64, 73, 87, 95, 98, 116, 140, 164, 172, 176, 189, 199, 218, 219, 229, 244, 259, 276, 290, 299, 318, 327, 396, 404, 586, 597, 632, 642, 686, 690, 731, 738, 831, 835, 910, 921, 3656, 3658, 3696, 3698, 3709, 3710], "highest_polar_longitudinal_frequency_cm-1": 3719}, "ground_state": {"method": "r²SCAN+U", "program": "dft", "energy_above_hull_meV_per_atom": 0, "magnetic_order": "antiferromagnetic"}, "notes_on_the_results": {"notes": ["Of the 9.66 that the ions add to the mean permittivity, 1.50 comes from the vibration at 118 cm⁻¹ (kinetic energy 45% Co, 31% Ba and 23% O), 1.26 from that at 138 cm⁻¹ (56% O, 25% Co and 17% Ba) and 1.06 from that at 163 cm⁻¹ (45% O, 38% Co and 15% Ba). The lowest vibration that adds 0.1 or more is at 81 cm⁻¹ (67% Ba and 22% Co), and adds 0.58. The polar vibrations' mean frequency, weighted by what each adds and taken over inverse squares, is 137 cm⁻¹.", "The lowest optical vibration's kinetic energy is 92% Ba, and the highest one's 94% H.", "The structure's symmetry forbids piezoelectricity.", "For comparison, the crystal was relaxed again and calculated wholly in PBEsol, with a U of 3.32 eV on Co. Its volume there is 3.9% smaller. Its gap on the k-mesh is then 2.76 eV. That gives a mean electronic permittivity of 3.51 and no firm static one, with the lowest vibration at 35i cm⁻¹. That relaxation, and any run in PBEsol with phonons or Berry phases, count in this record's times, but not in its values."]}, "run_times": {"this_property": ["r²SCAN+U finite-difference Γ-point phonons with their ground state (30 atoms, 36 k-points, spin-polarised): 40 min on 16 vCPUs (Intel Xeon).", "r²SCAN+U single point with Berry-phase polarisation, 46 runs (30 atoms, 48 k-points, spin-polarised): 12 to 56 s each on 16 vCPUs, summing to 24 min.", "HSE06 single point (30 atoms, 8 k-points, spin-polarised): 19 s on 16 vCPUs (AMD EPYC).", "HSE06 DFPT permittivity and Born charges with their ground state (30 atoms, 8 k-points, further k-points of its own for the field's response, spin-polarised): 8.8 min on 16 vCPUs (Intel Xeon).", "PBEsol+U single point, 3 runs (30 atoms, spin-polarised): from 10 s (36 k-points) to 34 s (126 k-points) on 16 vCPUs (AMD EPYC), summing to 55 s.", "PBEsol+U search for the lowest filling of the orbitals (30 atoms, 8 k-points, spin-polarised, light settings): 26 s on 4 vCPUs (AMD EPYC).", "PBEsol+U relaxation (30 atoms, 36 k-points, spin-polarised, 8 steps): 28 s on 16 vCPUs (AMD EPYC).", "PBEsol+U single point with band energies, 2 runs (30 atoms, 126 k-points, spin-polarised): 35 s (bands at 45 k-points) and 44 s (bands at 141 k-points) on 16 vCPUs (AMD EPYC).", "PBEsol+U DFPT Γ-point phonons, permittivity and Born charges with their ground state (30 atoms, 60 k-points, 96-point k-mesh for the field's response in a reduced basis, spin-polarised): 1.8 h on 16 vCPUs (Intel Xeon).", "Together these used 49 vCPU-hours."]}}